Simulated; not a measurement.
{"formula": "SrRh3Ge2", "space_group": "P6/mmm", "property": "orbital make-up of the electronic states", "method": {"name": "r²SCAN, with Löwdin's projections of the states", "program": "our DFT code", "known_error": "In our tests on 61 crystals, our DFT code and VASP agreed within 0.05 eV on a centre and 1 point on a share nine times in ten, but another choice of orbitals often changes a share by 10 to 60% of itself, and typically moves a centre by 0.1 eV, or by 0.3 for an early metal's d and 0.7 for a metal's p."}, "notes": ["Our DFT code projects the states on free atoms' orbitals, made orthogonal by Löwdin's method, and our own script averages over energy, so counts and shares are approximate.", "A shell's centre is the mean energy of the middle 80% of its filled states, over all its element's atoms, and its marks are the means around their 10% and 90% points. Its count includes its share of the bonds, so a formally empty shell has one too.", "Energies are from the Fermi level, and states are counted down to −12 eV, or −17 for Ge 4s and Ge 4p. A shell may have gaps between its marks, so its centre is a mean and needn't be a level. Weight in a distant band can pull a mark far out, and the centre too.", "Densities of states are of both spins, and are converged to about 5%, except beside narrow peaks and in dips. Those at the Fermi level are averaged over about 0.1 eV, so beside a steep edge they take in its tail.", "The rest of the states lies in shells that aren't named, such as most elements' outer s, or in no orbital, as between the atoms. Most metals' empty p shells aren't projected on, so their neighbours' counts and shares take in part of that weight.", "The empty d shell of Sr is projected on for the shares, and not for the counts.", "The d shell of Sr is wide enough to take in part of the neighbours' states, so its weight at the Fermi level can be too high."], "structure": {"cell": {"a": 5.737, "c": 3.704}, "sites": [["Sr", "1a", 0, 0, 0], ["Rh", "3g", 0.5, 0, 0.5], ["Ge", "2c", "1/3", "2/3", 0]], "relaxed_in": "r²SCAN", "starting_structure": "a calculated one from the Alexandria database"}, "values": {"filled_shells": {"Rh 4d": {"electrons_per_atom": 8.5, "centre_eV": -2.49, "lower_mark_eV": -4.7, "upper_mark_eV": -1.0}, "Ge 4s": {"electrons_per_atom": 1.4, "centre_eV": -9.47, "lower_mark_eV": -10.7, "upper_mark_eV": -5.3}, "Ge 4p": {"electrons_per_atom": 2.8, "centre_eV": -3.82, "lower_mark_eV": -5.7, "upper_mark_eV": -0.9}}, "states_at_the_fermi_level_per_eV_per_atom": 0.32, "mean_states_per_eV_per_atom_in_ranges_from_the_fermi_level": {"−1.5 to 0 eV": 0.89, "−0.3 to 0 eV": 0.28, "0 to 0.3 eV": 0.38, "0 to 1.5 eV": 0.39}, "shares_at_the_fermi_level_percent": {"Rh 4d": 58, "Ge 4p": 25, "Sr 4d": 6, "Ge 4s": 3, "the rest": 8}, "states_at_the_fermi_level_per_eV_per_atom_of_its_element": {"Sr 4d": 0.12, "Rh 4d": 0.37, "Ge 4s": 0.026, "Ge 4p": 0.24}}, "ground_state": {"method": "r²SCAN", "program": "our DFT code", "energy_above_hull_meV_per_atom": 0, "magnetic_order": "none"}, "notes_on_the_results": {"notes": ["Within 1.5 eV of the Fermi level the density of states, per eV and atom and averaged over about 0.1 eV, is highest (1.76) at −1.40 eV. It stays above half of that from −2.43 to −0.88 eV, which reaches beyond those 1.5 eV. Within 1.5 eV of the Fermi level it is lowest (0.16) at +0.60 eV."]}, "run_times": {"this_property": ["Our DFT code, r²SCAN single point with density of states, 2 runs (6 atoms, 490 k-points, 3,042-point k-mesh for the density of states): 27 to 31 s each on 4 vCPUs (AMD EPYC).", "Of these, the runs added for the analysis of the shells (methods run: r²SCAN) used 2.1 vCPU-minutes.", "Of these, the runs added for the analysis of the Fermi level (methods run: r²SCAN) used 1.8 vCPU-minutes.", "A calculation may also rest on runs that weren't added for it."]}}